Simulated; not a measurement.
{"formula": "PtTl2", "space_group": "I4/mcm", "property": "plasma frequency and Fermi velocity", "method": {"name": "r²SCAN", "program": "The DFT code and BoltzTraP2 26.3.1", "known_error": "In our tests on 28 metals, its plasma frequencies missed the measured ones by 13% in the median and were mostly too high, most of all in the magnets Fe and FeSn, at 1.7 and 2.6 times the measured."}, "notes": ["BoltzTraP2 interpolated the bands from 349 irreducible k-points. The sums over the Fermi surface are at 300 K, without spin–orbit coupling. The plasma frequency is Drude's, unscreened. All electrons are taken to have one mean free path λ, which isn't calculated. Correlations that make electrons heavier are left out.", "The remaining notes are on the crystal's structure and ground state.", "A real form can lie above another if it is made at high pressure or temperature. DFT can also misrank two forms, as r²SCAN puts rutile above anatase, and hcp Co above bcc."], "structure": {"cell": {"a": 6.928, "c": 5.648}, "sites": [["Pt", "4a", 0, 0, 0.25], ["Tl", "8h", 0.1606, 0.6606, 0]], "relaxed_in": "r²SCAN", "starting_structure": "a measured one from the Crystallography Open Database"}, "values": {"plasma_frequency_eV": 4.91, "rms_fermi_velocity_1e5_m_per_s": 7.49, "resistivity_times_mean_free_path_1e-16_ohm_m2": 16.8, "lowest_plasma_frequency_eV": 4.24, "highest_plasma_frequency_eV": 5.22, "resistivity_times_mean_free_path_along_best_axis_1e-16_ohm_m2": 15.1, "resistivity_times_mean_free_path_along_worst_axis_1e-16_ohm_m2": 21.8}, "ground_state": {"method": "r²SCAN", "program": "dft", "energy_above_hull_meV_per_atom": 25, "magnetic_order": "none"}, "notes_on_the_results": {"notes": ["The plasma frequency is 5.22 eV in the ab plane and 4.24 along c, with a root mean square of 4.91. On their own k-mesh, these sums have 0.37 states per eV and atom at the Fermi level.", "The resistivity times λ is 15.1 × 10⁻¹⁶ Ω m² in the ab plane and 21.8 along c, with a harmonic mean of 16.8.", "The remaining notes are on the crystal's structure and ground state.", "Another structure of this formula, one built by analogy with a form of PtIn₂, in space group Fm-3m, lies 21 meV per atom below the crystal."]}, "run_times": {"this_property": ["r²SCAN single point with band energies, 2 runs (6 atoms, 7×7×7 k-mesh): 10 s (bands at 59 k-points) and 20 s (bands at 150 k-points) on 4 vCPUs.", "r²SCAN single point with band energies, 3 runs (6 atoms, 7×7×7 k-mesh): from 6 s (bands at 349 k-points) to 9 s (bands at 320 k-points) on 16 vCPUs (AMD EPYC), summing to 24 s.", "BoltzTraP2, band interpolation and Boltzmann transport, 3 runs (6 atoms, 4 bands): from 11 s (59 irreducible k-points) to 12 s (150 irreducible k-points) on 4 vCPUs (AMD EPYC), summing to 34 s.", "Together these used 11 vCPU-minutes."]}}